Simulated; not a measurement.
{"subject": "Diffusion of one N adatom on fcc Co(111)", "series": ["Adatoms on fcc Co(111), in which the adatom changes", "N adatoms on metals' close-packed faces, in which the substrate's metal changes"], "substrate": "The cell has Co₆₄ and one adatom, in 10.06 × 10.06 Å at 60°, and is 21.9 Å high. It was cut from the fcc crystal (a = 3.557 Å in RPBE), with close-packed rows along x, and its lowest 32 atoms are held. In RPBE the slab's moments of over 0.3 μB are all parallel. The clean slab was relaxed in each semilocal method, also from one random shake, which found nothing lower by over 0.02 eV. No other reconstruction was tried, whatever the real face does.", "method": {"RPBE": "Plane-wave PAW in the DFT code, with a cutoff of 510 eV (the middle of a smooth one), 3 × 3 k-points centred on Γ, Gaussian smearing of 0.15 eV extrapolated to zero, and a dipole correction. Spin is collinear, with a free moment. Each site and saddle is converged to 0.03 eV/Å on DFT's own forces, and each saddle's DFT curvature along its path is negative or nearly zero, unless a doubt says otherwise. Forces had an SCF tolerance of 1e-6 eV an atom, which is looser than the default. Each energy had the default, and the program's search for lower electronic states. In a magnetic slab that search keeps the order of the slab's moments.", "r²SCAN+rVV10": "Converged in the same way at its own lattice constant (-1.5%), with a cutoff of 510 eV. RPBE's points didn't give its barriers, so it had a search of its own, from those paths.", "search": "The learned potential PET-OMat-S v1.0.0, corrected to this case's 10 RPBE points, proposed the structures. From 6 unlike places it found 2 sites and traced 2 paths between sites. Exchange with the surface's atoms isn't covered. Every energy here is DFT's, but which sites a saddle joins, and the stability of each point in other directions, rest on that corrected potential.", "left_out": "The energies have no zero-point or thermal part, and no spin–orbit coupling. The cell is neutral, and the surface has no defects but those named."}, "known_errors": ["Against 87 measured barriers on flat faces, mostly of metals, r²SCAN+rVV10's median error is 26% (0.08 eV), more often too high than too low, which misses our mark of 20%. Between cases that share an adatom or a substrate and differ by over 0.1 eV, it has the right order in 169 of 186 pairs, with a mean error of 47% of the mean difference. The measurements have errors too, and those of different laboratories sometimes differ severalfold. On the 67 that all three have, the median errors are 25% in r²SCAN+rVV10, 26% in PBEsol and 19% in RPBE.", "Against 26 measured adsorption energies of metal atoms, nearly all on metals, r²SCAN+rVV10's median error is 26% (0.53 eV; always guessing the measured median gives 15%), and it binds too strongly in 21. That misses our mark of 10%.", "A harder search from other starts, begun on another potential, was made for 24 random cases of this sort. It changed none of 31 barriers by over 0.03 eV, and 2 more had a value in only one of the searches. Rearranged structures are only met by chance, and it met one over 0.1 eV below the usual search's lowest in 1 of those cases. In one its lowest site was 1.6 eV (20%) higher.", "In 15 random cases on flat metals, two more layers with a finer k-mesh and more vacuum changed barriers by a mean of 0.01 eV (2% of their mean size) and at most 0.03 eV, and adsorption energies by a mean of 0.04 eV (1% or less of their mean size) and at most 0.14 eV. In 1 case the larger cell gave no barrier. In one more the two cells' lowest sites were unlike structures, 2.8 eV apart.", "In 11 random cases on flat metals, a wider cell changed barriers by a mean of 0.01 eV (3% of their mean size) and at most 0.07 eV, and adsorption energies by a mean of 0.04 eV (1% of their mean size) and at most 0.11 eV. In one more the two cells' lowest sites were unlike structures, 1.1 eV apart."], "meanings": "An adsorption energy is from the clean slab and the free atom, and is negative where the atom binds. A barrier for hopping is the highest saddle on the lowest route that was found from the adatom's lowest site to a copy of it, less that site's energy. A structure counts as rearranged, and not as a site, if an atom of the slab has left its place, or if the adatom lies over 2 Å below where it would touch the slab from above (by covalent radii).", "doubts": ["Some of these results are doubtful; see the notes after them."], "energies_eV": {"barrier for hopping, in the easiest direction": {"RPBE": 0.437, "r²SCAN+rVV10": 0.329}, "adsorption energy": {"RPBE": -5.118, "r²SCAN+rVV10": -5.205}}, "rates_per_second": {"about": "At 25, 100, 250 and 400 °C, for crossing one copy of that saddle from the site that its barrier counts from, by transition-state theory with no tunnelling or recrossing. Every method takes RPBE's prefactors, which treat the adatom alone, on a held slab, as a quantum harmonic oscillator. The prefactors haven't been checked against measurements, and an error of 0.1 eV in a barrier changes a rate 49-fold at 25 °C and 5.6-fold at 400 °C.", "hopping, in the easiest direction": {"prefactor": "1.1e13, 1.1e13, 1.1e13, 1.1e13 (from vibrations of 13.8, 13.8 and 15.2 THz at the site, and 14.9 and 18.5 THz across the saddle)", "RPBE": "4.6e5, 1.4e7, 6.6e8, 5.7e9", "r²SCAN+rVV10": "3.0e7, 3.9e8, 7.2e9, 3.6e10"}}, "routes_in_RPBE": {"barrier for hopping, in the easiest direction": "Routes of this height span the whole plane. On the corrected potential one of them has 2 moves, of 1.5 and 1.5 Å, and advances by (2.5, 0.0) Å."}, "sites_and_saddles_in_RPBE": {"lowest site": {"place": "an hcp hollow (above an atom of the second layer)", "nearest_neighbours_A": "3 Co at 1.77", "height_over_the_clean_slab's_outermost_atom_A": 1.0, "most_displaced_atom_of_the_slab": "Co, by 0.10 Å", "adatom's_Bader_charge_e": -0.91, "adatom's_Hirshfeld_moment_muB_along_the_top_layer's": -0.07, "change_in_the_work_function_eV": 0.07, "atoms_around_the_adatom_A": "N 0.00 0.00 0.00; Co 1.30 0.75 -0.93; Co 0.00 -1.51 -0.93; Co -1.31 0.75 -0.93; Co 0.00 0.00 -2.98; Co 2.55 -1.47 -1.01; Co 0.00 2.95 -1.01; Co -2.56 -1.47 -1.01; Co -2.51 0.00 -2.97; Co 2.51 0.00 -2.97; Co -1.26 2.18 -2.97; Co 1.25 2.18 -2.97; Co -1.26 -2.17 -2.97; Co 1.26 -2.18 -2.97; Co 3.78 0.73 -1.01; Co 1.26 -3.63 -1.01; Co 2.52 2.91 -1.01; Co -2.52 2.91 -1.01; Co -3.78 0.73 -1.01; Co -1.26 -3.64 -1.01"}, "saddle of the hop": {"energy_over_the_lowest_site_eV": 0.437, "place": "a bridge", "nearest_neighbours_A": "2 Co at 1.72", "height_over_the_clean_slab's_outermost_atom_A": 1.02, "most_displaced_atom_of_the_slab": "Co, by 0.18 Å", "adatom's_Bader_charge_e": -0.93, "adatom's_Hirshfeld_moment_muB_along_the_top_layer's": -0.01, "change_in_the_work_function_eV": 0.07, "adatom's_rough_share_of_the_motion_along_the_path": 0.87, "atoms_around_the_adatom_A": "N 0.00 0.00 0.00; Co 1.43 0.01 -0.97; Co -1.43 0.01 -0.97; Co 0.00 2.08 -0.93; Co 0.00 -2.11 -0.94; Co 0.00 -0.73 -2.99; Co 2.55 -2.19 -1.03; Co -2.55 -2.19 -1.03; Co 2.55 2.20 -1.03; Co -2.55 2.20 -1.03; Co 1.27 1.45 -2.98; Co -1.27 1.45 -2.98; Co 3.81 0.00 -1.03; Co -3.81 0.00 -1.03; Co 2.53 -0.74 -3.02; Co -2.53 -0.75 -3.02"}, "other site 1": {"energy_over_the_lowest_site_eV": 0.167, "place": "an fcc hollow (above no atom of the second layer)", "nearest_neighbours_A": "3 Co at 1.79", "height_over_the_clean_slab's_outermost_atom_A": 1.12, "most_displaced_atom_of_the_slab": "Co, by 0.12 Å", "adatom's_Bader_charge_e": -0.92, "adatom's_Hirshfeld_moment_muB_along_the_top_layer's": 0.0, "change_in_the_work_function_eV": 0.1, "atoms_around_the_adatom_A": "N 0.00 0.00 0.00; Co 0.00 1.48 -1.00; Co 1.28 -0.74 -1.00; Co -1.28 -0.74 -1.00; Co 2.55 1.47 -1.13; Co 0.00 -2.94 -1.13; Co -2.55 1.47 -1.13; Co 1.26 0.73 -3.07; Co 0.00 -1.45 -3.07; Co -1.26 0.73 -3.07; Co 1.26 3.63 -1.13; Co 3.77 -0.72 -1.13; Co -1.26 3.63 -1.13; Co 2.51 -2.91 -1.13; Co -3.77 -0.72 -1.13; Co -2.51 -2.91 -1.13"}}, "in_the_other_searches": {"r²SCAN+rVV10": {"lowest site": {"place": "an fcc hollow (above no atom of the second layer)", "nearest_neighbours_A": "3 Co at 1.78", "size_of_the_adatom's_moment_muB": 0.15}, "saddle of the easiest hop": {"place": "a bridge", "nearest_neighbours_A": "2 Co at 1.73, 1 Co at 2.04", "size_of_the_adatom's_moment_muB": 0.11}}}, "clean_surface": {"work_function_eV": {"RPBE": 4.82, "r²SCAN+rVV10": 5.2}, "top_layer's_d_band_centre_from_the_Fermi_level_eV": {"RPBE": {"Co": -1.34}}, "largest_Hirshfeld_moment_of_an_atom_muB": {"RPBE": 1.76, "r²SCAN+rVV10": 1.86}}, "free_atom": {"moment_muB": {"RPBE": 3.0, "r²SCAN+rVV10": 3.0}}, "notes_on_the_results": {"doubts": ["The separate search in r²SCAN+rVV10 gave a lower barrier for hopping in the easiest direction. Its saddle isn't quite RPBE's, so the difference may be a missed path's, and not the functional's."]}, "run_times": ["r²SCAN+rVV10 relaxation of a bulk metal in the DFT code (1 atoms): 13 s on 8 vCPUs (AMD EPYC).", "r²SCAN+rVV10 relaxation of a clean slab (64 atoms): 470 s on 16 vCPUs (AMD EPYC).", "RPBE relaxation of a bulk metal in the DFT code (1 atoms): 6 s on 8 vCPUs (AMD EPYC).", "RPBE relaxation of a clean slab, 2 runs (64 atoms): 52 to 285 s each on 16 vCPUs (Intel Xeon).", "search for sites and paths on the learned potential PET-OMat-S v1.0.0 (65 atoms): 71 s on 8 vCPUs (AMD EPYC).", "RPBE single points that steer the search in the DFT code, 2 runs (65 atoms): 13 to 17 s each on one H100.", "search for sites and paths on the learned potential PET-OMat-S v1.0.0, corrected to the DFT points so far, 4 runs (65 atoms): 60 to 162 s each on 8 vCPUs (AMD EPYC, Intel Xeon).", "RPBE points that settle a minimum, and its search for lower states, in the DFT code, 2 runs (65 atoms): 29 to 43 s each on one H100.", "RPBE points that settle a saddle, and its search for lower states, in the DFT code (65 atoms): 38 s on one H100.", "RPBE single point of a clean slab, with the search for lower states, in the DFT code (64 atoms): 17 s on one H100.", "RPBE states of a free atom in the DFT code (1 atoms): 16 s on 8 vCPUs (AMD EPYC).", "RPBE single points for the adatom's vibrations in the DFT code, 2 runs (65 atoms): 25 to 28 s each on one H100.", "r²SCAN+rVV10 single point of a clean slab, with the search for lower states, in the DFT code (64 atoms): 532 s on 16 vCPUs (Intel Xeon).", "r²SCAN+rVV10 states of a free atom in the DFT code (1 atoms): 41 s on 8 vCPUs (AMD EPYC).", "r²SCAN+rVV10 points that settle a minimum, and its search for lower states, in the DFT code, 2 runs (65 atoms): 37 to 38 s each on one H100.", "r²SCAN+rVV10 points that settle a saddle, and its search for lower states, in the DFT code (65 atoms): 50 s on one H100."]}